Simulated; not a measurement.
{"formula": "CsNa2BO3", "space_group": "Pmmn", "property": "Bader charges", "method": {"name": "r²SCAN, with Bader's analysis of the density", "program": "our DFT code", "known_error": "In our tests on over 100 crystals, our DFT code's and VASP's mean charges of an element differed by 0.01 e in the median, and by about 0.3 e at most, in perchlorates, where our DFT code's match a calculation with all the electrons."}, "notes": ["A Bader charge is not an oxidation state: in a salt it's usually smaller, and in an alloy it also counts how the atoms share the space.", "Our own script averages the atoms' charges, and gives any maximum of the density on a bond between two like atoms of a non-metal or metalloid to those atoms.", "The remaining notes are on the crystal's structure and ground state.", "The gap in r²SCAN is typically 20 to 30% too narrow, by our tests."], "values": {"mean_charges_e": {"Cs": 0.8, "Na": 0.87, "B": 2.37, "O": -1.64}, "mean_basin_volumes_Å3": {"Cs": 30.9, "Na": 8.2, "B": 1.6, "O": 17.2}}, "structure": {"origin_choice": 2, "cell": {"a": 5.791, "b": 6.227, "c": 5.576}, "sites": [["Cs", "2a", 0.25, 0.25, 0.13], ["Na", "4e", 0.25, 0.5184, 0.6398], ["B", "2b", 0.25, 0.75, 0.2194], ["O", "2b", 0.25, 0.75, 0.9719], ["O", "4f", 0.544, 0.25, 0.6497]], "relaxed_in": "r²SCAN", "starting_structure": "a measured one from the Crystallography Open Database"}, "ground_state": {"method": "r²SCAN", "program": "our DFT code", "energy_above_hull_meV_per_atom": 0, "magnetic_order": "none"}, "run_times": {"this_property": ["Our DFT code, r²SCAN single point with Bader charges (14 atoms, 200 k-points): 22 s on 4 vCPUs (AMD EPYC)."]}}